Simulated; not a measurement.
{"property": "formation energy and charge levels of a defect in a 2D semiconductor or insulator", "host": "monolayer GeS (puckered)", "formula": "GeS", "defect": "Cl on a site of S", "symbol": "Cl_S", "series": ["Atoms on a site of S, in monolayer GeS, with what is put in changing", "Monolayers with Cl on the site of an anion, with the host changing"], "method": "Plane-wave PAW DFT in our DFT code, on a free-standing monolayer that repeats only in its plane, with no symmetry and no vibrations. r²SCAN+rVV10 made 82 rough relaxations in a cell of 48 sites at one k-point, from different sites, remade bonds, random moves and net spins, and from the lowest neutral shapes among 120 relaxations in the learned potential PET-MAD and in another. r²SCAN+rVV10 relaxed the lowest few at each charge in the main cell of 100 sites at Γ, and HSE06, which has no dispersion here, relaxed the lowest few of those, and each charge's shape at the next. r²SCAN+rVV10 also tried HSE06's lowest. rev-vdW-DF2 relaxed only r²SCAN+rVV10's lowest, or failing that HSE06's. Each of these three functionals has its own lattice, which is held. Forces were brought under 0.025 eV/Å. The charges from −2 to +2 were tried. The screened hybrid is a single point on HSE06's structure. It is r²SCAN with a share of exact exchange that follows the sheet's calculated screening, from 12% at short range to 100% at long range. Spin–orbit coupling is only in the values that name it, which are single points with any moment along the normal. Each listed charge's lowest state in the main cell was tested by our DFT code's search for lower electronic states. A charged cell is corrected to a lone defect by our own form of the dielectric-slab correction (after Komsa and others, Phys. Rev. X 4, 031044), with r²SCAN+rVV10's static polarisabilities and the far atoms' potentials.", "lab_check_and_known_error": "This kind missed its lab check for levels, sites and ionisation energies, and passed it for the type of doping. The levels were measured by tunnelling in Mo and W dichalcogenides on substrates, while these sheets are free, and are themselves uncertain by 0.1 to 0.35 eV. With spin–orbit shifts added, HSE06's one-electron levels missed 21 measured depths by 0.30 eV on average (14% of the gap, against a mark of 10%), mostly by being shallower, and ordered 87% of clearly different pairs rightly. Its charge transition levels missed 12 by 0.29 eV (15%), the screened hybrid's by 0.27 (14%), and both ordered only 55% rightly. HSE06 had the measured type of doping in 24 of 26 cases, and the site, shape or spin in 10 of 14, some of them measured on thicker crystals, and two hosts' ionisation energies missed by 3% on average. Before doubtful measurements were set aside those were 25 of 29, 10 of 15 and, for three hosts, 6%. No formation energy was checked against a measurement. In r²SCAN+rVV10, and mostly in Mo and W dichalcogenides, a cell about twice as large moved formation energies and levels by 0.02 eV on average (under 1% of the mean energy or gap), though a shallow carrier's can move by 0.2. In that functional VASP repeated 49 formation energies to 0.02 eV on average (0.7% of their mean size), and 99 levels to under 0.01 eV (0.3% of the gap). In 59 cases from across this kind, a search with three times the starts found an HSE06 state that was over 0.1 eV lower (4% of a typical gap) at 10 of 195 charges, by up to 0.85 eV, though at none in a Mo or W dichalcogenide.", "definitions": "A defect counts as named while its guests stay near their sites and no other atom leaves its own by most of a bond. Other defects of the same atoms, such as swaps, weren't searched in full. Charge transition levels are thermodynamic, between the lowest shapes and spins found at each charge, and include the weakly screened energy of charging a sheet in vacuum. Of the band gaps, only the screened hybrid's and G₀W₀'s have that energy too, so a level just beyond another method's edge (a negative depth) can be inside a free sheet's gap. The screened hybrid's depths can be a few tenths of an eV too large, as its gap is mostly wider than G₀W₀'s and lacks spin–orbit coupling. A substrate or a dielectric would narrow the gap, and make donors and acceptors shallower. A carrier spreads over the cell if its mean weight on the outer half of the atoms is over 60% of that on all. A charge that is only such a carrier isn't counted, and a method that doesn't hold a charge has no value for its levels. A defect that is positive at mid-gap acts as a donor, and one that is negative as an acceptor, while a neutral one may still be a deep trap. There two charges are given where a level lies within 0.1 eV, and a neutral defect's spread carrier counts as given up. The screening length is 2π times the in-plane polarisability. One-electron levels are Kohn–Sham eigenvalues above that method's valence band, aligned by the far atoms with no charge correction. They're among the ten bands on either side of the last filled one, less those that spread over the cell. Without spin or spin–orbit coupling each holds two electrons. HSE06's solid reservoirs have r²SCAN+rVV10's cells, which are scaled to its own minimum unless they hold layers, chains or molecules. In a limit that is rich in one of the host's elements, the monolayer sets the other's, and no further compound is considered. A method in which the monolayer is unstable against its elements has no such limits. Heights count from the bent sheet, and nearest atoms are in Å from the defect's middle, with z along the normal. Moments are Hirshfeld's. A small v is a vacancy.", "notes": ["In HSE06 and r²SCAN+rVV10 neutral Cl_S is metastable, since the same atoms are lower as another defect, which is described at the end. No barrier between them was calculated, and no other neutral value is of that form.", "At the charge +2, r²SCAN+rVV10 didn't hold a further hole at the defect.", "In r²SCAN+rVV10 the level to the charge -2 lies well inside the conduction band, and isn't listed."], "host_values": {"lattice_constants_Å": {"HSE06": [3.543, 4.653], "r²SCAN+rVV10": [3.533, 4.606], "rev-vdW-DF2": [3.67, 4.376]}, "bonds_in_HSE06_Å": {"Ge–S": [2.4, 2.41]}, "band_gap_eV": {"HSE06": 2.46, "screened hybrid": 3.46, "r²SCAN+rVV10": 1.98, "rev-vdW-DF2": 1.65, "r²SCAN+rVV10 with spin–orbit coupling": 1.96, "G₀W₀ from r²SCAN, on HSE06's structure": 3.44}, "valence_band_from_the_vacuum_eV": {"HSE06": -5.59, "screened hybrid": -6.14, "r²SCAN+rVV10": -5.34, "rev-vdW-DF2": -5.16, "r²SCAN+rVV10 with spin–orbit coupling": -5.34}, "static_screening_length_in_r²SCAN+rVV10_Å": 34.8, "carriers_trapped_by_the_perfect_sheet": {"about": "In the same cells and methods, the sheet with no defect was searched for a pair of holes or of electrons that traps itself, from joined atoms and broken bonds, and in HSE06 for a single carrier, from a few distortions. A positive depth means that they are lower trapped than in the band, and a negative one that the state is metastable. No barrier to trapping was calculated, and none of this was checked against a measurement.", "states": [{"carriers": "an electron", "structure_in_HSE06": "No bond is made or broken. The sheet bends by 0.1 Å across the cell. The largest moment is 0.28 μB, on Ge.", "transition": "(0/-1)", "below_the_conduction_band_eV": {"HSE06": -0.33, "screened hybrid": 0.19}}, {"carriers": "two electrons", "structure_in_HSE06": "One S lies 0.87 Å outwards and 0.64 Å sideways from a site of S, with 2 Ge at 2.31 Å. From it, that site's other neighbours are 1 Ge at 3.06 Å. Of the host's atoms, these have drawn apart: Ge–S from 2.41 to 3.12 Å and Ge–S from 2.41 to 3.13 Å. The sheet bends by 0.4 Å across the cell.", "transition": "(0/-2)", "below_the_conduction_band_eV": {"HSE06": -0.29, "screened hybrid": 0.2, "r²SCAN+rVV10": -0.5}}, {"carriers": "a hole", "structure_in_HSE06": "No bond is made or broken. The sheet bends by 0.2 Å across the cell. The largest moment is 0.40 μB, on Ge.", "transition": "(+1/0)", "above_the_valence_band_eV": {"HSE06": -0.45, "screened hybrid": 0.01}}, {"carriers": "two holes", "structure_in_HSE06": "One S lies 0.40 Å outwards and 1.13 Å sideways from a site of S, with 3 Ge at 2.27, 2.50 and 2.58 Å. From it, that site's other neighbours are 1 Ge at 4.03 Å. The sheet bends by 0.5 Å across the cell.", "transition": "(+2/0)", "above_the_valence_band_eV": {"HSE06": -0.61, "screened hybrid": -0.24, "r²SCAN+rVV10": -0.97}}]}, "formation_energy_eV_per_formula_unit": {"HSE06": -0.44, "r²SCAN+rVV10": -0.32, "rev-vdW-DF2": -0.46}}, "formation_energy_when_neutral_eV": {"caution": "Some of these results are doubtful; see the notes after them.", "from Cl₂ gas and α-S": {"HSE06": 0.71, "r²SCAN+rVV10": 0.55, "rev-vdW-DF2": 0.53}, "on the two limits": "They are lower bounds, since a guest's own compounds with the host's elements may form first, which can raise them by several eV.", "Ge-rich, with Cl from Cl₂ gas": {"HSE06": 0.26, "r²SCAN+rVV10": 0.23, "rev-vdW-DF2": 0.06}, "S-rich, with Cl from Cl₂ gas": {"HSE06": 0.71, "r²SCAN+rVV10": 0.55, "rev-vdW-DF2": 0.53}, "notes_on_the_results": {"caution": ["At the charge 0 the same atoms were 0.1 eV lower as another defect, in HSE06, which isn't counted."]}}, "charge_with_the_Fermi_level_at_mid_gap": {"HSE06": "+1 or 0", "screened hybrid": "+1 or 0", "r²SCAN+rVV10": "+1 or 0", "rev-vdW-DF2": "+1"}, "charges_stable_within_the_gap": {"HSE06": [1, 0, -1], "screened hybrid": [1, 0, -1]}, "charge_transition_levels": [{"transition": "(+1/0)", "caution": "Some of these results are doubtful; see the notes after them.", "from_the_vacuum_eV": {"HSE06": -4.35, "screened hybrid": -4.42, "r²SCAN+rVV10": -4.38, "rev-vdW-DF2": -4.06, "r²SCAN+rVV10 with spin–orbit coupling": -4.38}, "above_the_valence_band_eV": {"HSE06": 1.24, "screened hybrid": 1.72, "r²SCAN+rVV10": 0.96, "rev-vdW-DF2": 1.1, "r²SCAN+rVV10 with spin–orbit coupling": 0.95}, "below_the_conduction_band_eV": {"HSE06": 1.22, "screened hybrid": 1.74, "r²SCAN+rVV10": 1.02, "rev-vdW-DF2": 0.56, "r²SCAN+rVV10 with spin–orbit coupling": 1.0}, "notes_on_the_results": {"caution": ["At the charge 0 the same atoms were 0.1 eV lower as another defect, in HSE06, which isn't counted."]}}, {"transition": "(0/-1)", "caution": "Some of these results are doubtful; see the notes after them.", "from_the_vacuum_eV": {"HSE06": -3.97, "screened hybrid": -4.03, "r²SCAN+rVV10": -4.02, "rev-vdW-DF2": -4.04, "r²SCAN+rVV10 with spin–orbit coupling": -4.02}, "above_the_valence_band_eV": {"HSE06": 1.62, "screened hybrid": 2.12, "r²SCAN+rVV10": 1.32, "rev-vdW-DF2": 1.11, "r²SCAN+rVV10 with spin–orbit coupling": 1.32}, "below_the_conduction_band_eV": {"HSE06": 0.84, "screened hybrid": 1.34, "r²SCAN+rVV10": 0.66, "rev-vdW-DF2": 0.54, "r²SCAN+rVV10 with spin–orbit coupling": 0.64}, "notes_on_the_results": {"caution": ["At the charge 0 the same atoms were 0.1 eV lower as another defect, in HSE06, which isn't counted. At the charge -1 the same atoms were 0.4 eV lower as another defect, in r²SCAN+rVV10's rough search, which isn't counted."]}}], "agreement_of_the_methods": "HSE06, r²SCAN+rVV10 and rev-vdW-DF2 agree on the sign of the formation energy from the elements, and span 0.18 eV, or 25% of the largest. HSE06, screened hybrid, r²SCAN+rVV10 and rev-vdW-DF2 agree on its charge at mid-gap, though a level lies close to there. From the vacuum, the 4 functionals' (+1/0) levels span 0.36 eV, or 15% of HSE06's gap. From the vacuum, the 4 functionals' (0/-1) levels span 0.07 eV, or 3% of HSE06's gap.", "states": [{"charge": 1, "method": "HSE06", "net_spin_μB": 0, "structure": "One Cl lies 0.05 Å outwards and 0.17 Å sideways from a site of S, with 3 Ge at 2.60 and 2.62 (×2) Å.", "Bader_charges_e": ["Cl -0.62"], "one_electron_levels_in_the_gap_eV": {"HSE06": ["2.18: empty, 65% on Ge, 29% on S, 6% on Cl"], "r²SCAN+rVV10 with spin–orbit coupling": ["1.67 (×2): empty"]}, "charge_correction_eV": 0.67, "nearest_atoms": ["Cl 0.00 0.00 1.03", "Ge 0.00 -0.96 -1.38", "Ge -1.95 1.73 1.22", "Ge 1.95 1.74 1.22", "S -1.76 -2.44 -0.93", "S 1.76 -2.44 -0.93", "S -1.77 2.20 -1.07", "S 1.77 2.20 -1.08", "S 3.56 -0.01 0.99", "S -3.56 -0.01 0.99", "Ge 1.76 -3.25 1.37", "Ge -1.76 -3.25 1.37"], "next_states_found": [{"higher_by_eV": {"HSE06": 0.18}, "net_spin_μB": 0, "structure": "One Ge lies 1.20 Å inwards and 1.11 Å sideways from a site of Ge, with 1 Cl at 2.25 Å, 2 S at 2.29 Å and 1 Ge at 2.66 Å. One Cl lies 1.03 Å outwards and 1.13 Å sideways from a site of S, with 1 Ge at 2.25 Å. From it, that site's other neighbours are 2 Ge at 2.73 and 4.32 Å. Those two sites are 2.41 Å apart. The sheet bends by 0.3 Å across the cell."}]}, {"charge": 0, "method": "HSE06", "net_spin_μB": 1, "structure": "One Ge lies 0.88 Å inwards and 0.84 Å sideways from a site of Ge, with 2 S at 2.37 and 2.40 Å and 1 Ge at 2.72 Å. One Cl lies 1.57 Å outwards and 0.65 Å sideways from a site of S, with 1 Ge at 2.28 Å. From it, that site's other neighbours are 1 Ge at 4.33 Å. Those two sites are 2.40 Å apart. The sheet bends by 0.5 Å across the cell.", "largest_moments_μB": ["Ge 0.39", "Ge 0.33", "S 0.06"], "Bader_charges_e": ["Ge +0.73", "Cl -0.64"], "one_electron_levels_in_the_gap_eV": {"HSE06": ["0.26: up, filled, 70% on Ge, 27% on S", "1.57: down, empty, 76% on Ge, 21% on S"], "r²SCAN+rVV10 with spin–orbit coupling": ["0.20: filled", "1.09: empty"]}, "nearest_atoms": ["Ge 0.67 0.25 0.42", "Cl -1.23 -0.49 2.74", "Ge -2.81 1.02 2.09", "S 1.13 1.82 -1.31", "S 2.83 -0.75 0.64", "Ge -0.45 -1.43 -1.41", "S -2.30 1.44 -0.32", "S -2.26 -2.73 -0.64", "Ge 4.54 0.91 1.09", "S -4.37 -0.71 1.41", "S 2.92 3.94 0.98", "Ge 1.19 -3.72 1.11", "S -0.57 4.00 1.14", "Ge 2.99 -1.58 -1.60", "Ge -2.29 -3.79 1.54", "Ge -0.82 3.21 -1.11"], "next_states_found": [{"higher_by_eV": {"HSE06": 0.16}, "net_spin_μB": 1, "structure": "One Cl lies 0.20 Å sideways from a site of S, with 2 Ge at 2.47 Å. From it, that site's other neighbours are 1 Ge at 3.28 Å. The sheet bends by 0.2 Å across the cell."}]}, {"charge": -1, "method": "HSE06", "net_spin_μB": 0, "structure": "One Ge lies 0.55 Å inwards and 0.79 Å sideways from a site of Ge, with 2 S at 2.43 and 2.47 Å and 1 Ge at 2.71 Å. One Cl lies 1.73 Å outwards and 0.81 Å sideways from a site of S, with 1 Ge at 2.27 Å. From it, that site's other neighbours are 1 Ge at 4.34 Å. Those two sites are 2.41 Å apart. The sheet bends by 0.5 Å across the cell.", "Bader_charges_e": ["Ge +0.53", "Cl -0.65"], "one_electron_levels_in_the_gap_eV": {"HSE06": ["1.00: filled, 81% on Ge, 18% on S"], "r²SCAN+rVV10 with spin–orbit coupling": ["0.93 (×2): filled"]}, "charge_correction_eV": 0.71, "nearest_atoms": ["Ge 1.16 0.60 0.87", "Cl -0.98 -0.26 3.06", "Ge 0.02 -0.84 -1.12", "Ge -2.44 1.31 2.30", "S 3.31 -0.54 0.76", "S 1.56 2.01 -1.12", "S -1.87 1.70 -0.11", "S -1.80 -2.36 -0.43", "Ge 4.93 1.13 1.24", "S -4.00 -0.39 1.57", "Ge 1.61 -3.28 1.08", "S 3.35 4.29 1.05", "S -0.14 4.34 1.21", "Ge -1.86 -3.46 1.66", "Ge -0.36 3.39 -1.01", "S 1.59 -2.75 -1.23"]}], "lowest_neutral_shapes_of_the_search": [{"method": "r²SCAN+rVV10, roughly, in the small cell", "above_the_lowest_eV": 0.0, "net_spin_μB": 1, "structure": "One Ge lies 0.93 Å inwards and 0.80 Å sideways from a site of Ge, with 2 S at 2.38 Å and 1 Ge at 2.71 Å. One Cl lies 1.42 Å outwards and 0.59 Å sideways from a site of S, with 1 Ge at 2.30 Å. From it, that site's other neighbours are 1 Ge at 4.12 Å. Those two sites are 2.40 Å apart. The sheet bends by 0.3 Å across the cell."}, {"method": "r²SCAN+rVV10, roughly, in the small cell", "above_the_lowest_eV": 0.06, "net_spin_μB": 1, "structure": "One Cl lies 0.17 Å sideways from a site of S, with 2 Ge at 2.47 Å. From it, that site's other neighbours are 1 Ge at 3.22 Å."}, {"method": "r²SCAN+rVV10, roughly, in the small cell", "above_the_lowest_eV": 0.12, "net_spin_μB": 1, "structure": "One Cl lies 0.44 Å outwards and 0.22 Å sideways from a site of S, with 2 Ge at 2.46 and 2.48 Å. From it, that site's other neighbours are 1 Ge at 3.50 Å."}, {"method": "r²SCAN+rVV10, roughly, in the small cell", "above_the_lowest_eV": 0.2, "net_spin_μB": 1, "structure": "One Ge lies 0.66 Å inwards and 0.42 Å sideways from a site of S, with 1 Cl at 2.26 Å, 2 S at 2.42 and 2.58 Å and 2 Ge at 2.68 and 2.72 Å. One Cl lies 1.48 Å outwards and 0.98 Å sideways from a site of S, with 1 Ge at 2.26 Å. A site of Ge is empty, and around it S–S is 3.26 Å, against 3.53 Å in the perfect sheet. Those two sites are 2.40 Å apart. The sheet bends by 0.3 Å across the cell."}], "the_same_neutral_atoms_as_another_defect": {"lower_by_eV": {"HSE06": 0.14, "r²SCAN+rVV10": 0.16}, "method": "HSE06", "net_spin_μB": 1, "structure": "One Ge lies 0.50 Å inwards and 1.13 Å sideways from a site of Ge, with 1 S at 2.38 Å and 2 Ge at 2.63 and 2.85 Å. From it, that site's other neighbours are 1 S at 2.82 Å. One Cl lies 1.80 Å beyond the sheet's outer plane of atoms, in line with a site of S on the sheet's far side along the normal, with 1 Ge at 2.18 Å. A site of S is empty, and around it Ge–Ge is 4.01 Å, against 3.91 Å in the perfect sheet. Those two sites are 2.40 Å apart. The sheet bends by 0.2 Å across the cell."}, "run_times": ["r²SCAN+rVV10 single point in our DFT code (48 atoms): 17 s on 4 vCPUs (AMD EPYC).", "r²SCAN+rVV10 rough relaxations of the search, up to eight in turn, in our DFT code, 17 runs (48 atoms): 56 to 1,847 s each on 4 vCPUs (AMD EPYC, Intel Xeon).", "relaxations with a learned potential, and not DFT (48 atoms): 19 s on one shared H100.", "relaxations with the learned potential PET-MAD, and not DFT (48 atoms): 89 s on 16 vCPUs (AMD EPYC).", "r²SCAN+rVV10 single point in our DFT code, 5 runs (100 atoms): 28 to 55 s each on 16 vCPUs (AMD EPYC, Intel Xeon).", "r²SCAN+rVV10 relaxation in our DFT code, 13 runs (100 atoms): 48 to 316 s each on 16 vCPUs (AMD EPYC, Intel Xeon).", "HSE06 single point in our DFT code (100 atoms): 12 s on one H200.", "HSE06 relaxation in our DFT code, 9 runs (100 atoms): 10 to 23 s each on one H200.", "r²SCAN+rVV10 search for a lower electronic state in our DFT code, 5 runs (100 atoms): 78 to 198 s each on 16 vCPUs (AMD EPYC, Intel Xeon).", "HSE06 search for a lower electronic state in our DFT code, 4 runs (100 atoms): 22 to 26 s each on one H200.", "screened hybrid single point in our DFT code (100 atoms): 23 s on one H200.", "screened hybrid single point with a search for a lower electronic state in our DFT code, 3 runs (100 atoms): 28 to 65 s each on one H200.", "rev-vdW-DF2 single point in our DFT code (100 atoms): 49 s on 16 vCPUs (Intel Xeon).", "rev-vdW-DF2 relaxation with a search for a lower electronic state in our DFT code, 3 runs (100 atoms): 52 to 130 s each on 16 vCPUs (AMD EPYC).", "r²SCAN+rVV10 spin–orbit single point in our DFT code (100 atoms): 9 s on one H200.", "r²SCAN+rVV10 spin–orbit single point with a search for a lower electronic state in our DFT code, 3 runs (100 atoms): 10 to 21 s each on one H200."]}